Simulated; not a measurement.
{"formula": "CsCuZnF6", "space_group": "P312", "property": "band gap", "method": {"name": "HSE06, without phonons or spin–orbit coupling", "program": "dft", "known_error": "In our tests on 44 magnetic insulators of 3d metals, HSE06 missed the measured gap, mostly an edge of absorption, by 0.7 eV on average, and was usually too wide."}, "notes": ["Whether the gap is direct is judged in the zone of the magnetic cell, which is twice as large as the crystal's primitive cell and folds its bands.", "Excitations within a partly filled d shell can absorb light far below this gap.", "The remaining notes are on the crystal's structure and ground state.", "r²SCAN can choose the wrong magnetic order, or give one to a crystal that really has none."], "values": {"band_gap_eV": 3.78, "gap_type": "direct", "least_direct_gap_eV": 3.78}, "structure": {"cell": {"a": 5.251, "c": 6.546}, "sites": [["Cs", "1a", 0, 0, 0], ["Cu", "1d", "1/3", "2/3", 0.5], ["Zn", "1f", "2/3", "1/3", 0.5], ["F", "6l", 0.0192, 0.3886, 0.6644]], "relaxed_in": "r²SCAN", "starting_structure": "a calculated one from the Alexandria database"}, "ground_state": {"method": "r²SCAN", "program": "dft", "energy_above_hull_meV_per_atom": 38, "band_gap_eV": 1.91, "magnetic_order": "antiferromagnetic"}, "notes_on_the_results": {"notes": ["The remaining notes are on the crystal's structure and ground state.", "The crystal lies 38 meV per atom above another structure of this formula, one from our own calculations in space group Imma."]}, "run_times": {"this_property": ["HSE06 single point with band energies (18 atoms, 24 k-points, bands at 8 k-points, spin-polarised): 53 s on 16 vCPUs (AMD EPYC)."]}}